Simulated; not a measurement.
{"material": "amorphous Ge₃₄Se₅₀Te₁₆", "nominal_atomic_percent": {"Ge": 34.0, "Se": 50.0, "Te": 16.0}, "how_its_cells_were_made": "A learned potential (a NEP) cooled 6 melts of about 100 atoms (starting temperature 1200 K) at 0.7 K/ps, under 0.3 GPa, and another, PET-MAD, annealed them. VASP, in r²SCAN+rVV10 without spin, then relaxed each glass's atoms and volume at 0 K. The melts were cooled under a load, which was chosen to bring six trial glasses near their measured densities. So fast a quench leaves more disorder than a real glass has, and the composition may really crystallise or unmix.", "cell": "Number 1 of 6. One cell's values scatter about the glass's.", "atoms_in_the_cell": {"Ge": 34, "Se": 50, "Te": 16}, "structure": {"method": "A learned potential's quench, last relaxed in r²SCAN+rVV10 by our DFT code.", "cubic_cell_side_angstrom": 14.419, "positions_angstrom": {"Ge": [[2.33, 10.34, 10.03], [3.31, 5.09, 5.66], [0.44, 13.37, 11.8], [5.24, 0.53, 1.56], [14.39, 6.76, 11.19], [5.97, 3.59, 11.16], [2.95, 14.17, 9.6], [14.21, 9.17, 0.86], [8.53, 10.81, 4.77], [13.36, 2.45, 6.45], [5.7, 11.56, 2.19], [4.98, 3.18, 4.1], [10.31, 14.04, 4.75], [2.01, 7.41, 3.15], [11.03, 14.02, 11.62], [10.35, 12.19, 8.3], [10.2, 7.15, 4.12], [12.27, 0.31, 3.18], [7.21, 9.28, 14.11], [1.85, 7.55, 12.75], [13.37, 5.12, 7.97], [11.53, 8.41, 7.23], [2.17, 5.02, 14.33], [3.14, 10.5, 7.69], [12.97, 1.61, 14.39], [8.17, 10.59, 11.44], [9.17, 2.44, 12.59], [14.37, 11.84, 7.98], [10.4, 2.98, 4.27], [3.16, 1.91, 13.17], [12.8, 12.48, 14.4], [6.48, 11.51, 8.42], [5.48, 3.2, 7.65], [11.4, 4.7, 12.17]], "Se": [[6.32, 9.17, 8.61], [3.22, 8.35, 10.87], [6.48, 10.04, 3.87], [4.68, 0.15, 13.69], [0.82, 5.55, 2.14], [0.53, 13.99, 8.76], [9.89, 8.32, 2.09], [5.67, 1.67, 5.83], [11.36, 14.23, 0.87], [13.81, 4.63, 5.65], [11.84, 11.89, 12.26], [1.05, 9.77, 13.4], [12.42, 8.19, 11.15], [13.7, 4.5, 11.75], [5.47, 5.43, 4.69], [7.07, 3.26, 13.24], [5.78, 1.79, 9.6], [5.23, 10.49, 0.13], [12.38, 10.6, 1.35], [5.91, 2.77, 1.97], [0.58, 13.21, 14.35], [4.53, 12.44, 7.45], [6.71, 8.76, 11.85], [2.11, 2.57, 0.7], [12.45, 2.75, 3.09], [9.1, 4.98, 4.01], [0.55, 6.65, 8.82], [10.03, 3.46, 10.64], [12.77, 1.13, 11.95], [9.92, 11.93, 3.3], [10.93, 2.23, 6.46], [3.78, 14.35, 3.35], [3.78, 4.0, 12.03], [14.36, 10.38, 9.84], [6.99, 12.48, 10.54], [8.92, 1.32, 3.51], [2.03, 7.11, 5.57], [1.36, 10.99, 6.22], [2.59, 3.39, 4.17], [8.96, 0.1, 12.67], [7.08, 13.45, 1.88], [13.67, 2.89, 8.78], [2.96, 12.26, 11.31], [3.86, 8.02, 1.86], [9.03, 10.78, 13.68], [1.69, 1.18, 11.43], [3.42, 12.14, 2.66], [3.39, 4.33, 7.9], [0.85, 9.45, 2.99], [10.82, 14.3, 9.26]], "Te": [[12.2, 11.79, 6.52], [13.31, 6.69, 0.69], [4.64, 5.93, 0.67], [7.79, 7.15, 1.1], [10.76, 3.45, 0.02], [0.4, 0.38, 5.72], [10.92, 5.93, 8.22], [10.05, 10.01, 9.68], [0.43, 0.18, 3.0], [7.63, 4.66, 7.7], [8.92, 8.46, 6.09], [8.22, 12.72, 6.73], [4.49, 8.42, 6.92], [10.85, 7.17, 12.84], [12.56, 7.85, 4.7], [6.77, 5.78, 10.01]]}}, "density": {"method": "The volume that VASP's r²SCAN+rVV10 gave after the learned potential's quench.", "known_error": "It was about 4% under the measured density in 32 chalcogenide glasses and films.", "g_per_cm3": 4.69}, "thermal_conductivity": {"method": "Calculated by the harmonic theory of Allen and Feldman, in r²SCAN+rVV10 without spin, by our plane-wave PAW DFT code. That relaxed the cell's atoms again at its volume, to 0.003 eV/Å, and found its force constants by perturbation theory, at 300 eV and Γ. They were interpolated to 4×4×4 wavevectors, with the long-ranged forces of the Born charges. A mode's diffusivity sums its couplings to the others by the heat flux, and we gave that sum's delta function a Gaussian's standard deviation of 0.38 meV, which is four spacings of the lower half of the modes. The modes have Bose–Einstein statistics, and the structure is frozen at every temperature. Anharmonicity, the long free paths of sound waves, any electrons' heat and a film's interfaces are left out.", "known_error": "It usually reads low, and it failed its check on changes. For about 35 chalcogenide glasses and films at room temperature, it gave a median of about 0.75 of the measured value, and 0.6 to 1.15 for eight in ten. Most bulk selenides read about 0.7, as did Ge₂Sb₂Te₅, the best-measured film, while one laboratory's films and two Te-rich glasses mostly read high. It followed the changes among bulk Ge–Ga–Se glasses, but among like tellurides it did worse than assuming none. Other temperatures are unchecked, and many such glasses soften or crystallise below 600 K.", "at_300_k_w_per_m_k": 0.156, "along_x_y_and_z_at_300_k_w_per_m_k": [0.142, 0.153, 0.172], "by_temperature_w_per_m_k": {"100 K": 0.141, "150 K": 0.149, "200 K": 0.153, "250 K": 0.155, "300 K": 0.156, "400 K": 0.157, "500 K": 0.157, "600 K": 0.158}}, "dielectric_response": {"method": "Perturbation theory in r²SCAN+rVV10 by our DFT code, on one shifted k-point, with the ions' part from the harmonic modes at Γ. One soft mode can dominate that part in a cell.", "known_error": "These weren't checked against measurements, and defect levels in a quenched cell's gap can inflate them. In 99 chalcogenide cells the electronic constant was a median 6% above that of a method in VASP, and the static one 9%. In this cell, the program warned that the k-points may be too few for this response.", "electronic_dielectric_constant": 8.88, "static_dielectric_constant": 13.5, "mean_born_charges_e": {"Ge": 2.33, "Se": -1.45, "Te": -0.41}}, "run_times": ["r²SCAN+rVV10 relaxation, perturbation theory with a field and Allen–Feldman sums in our DFT code (100 atoms): 1,096 s on 16 vCPUs (AMD EPYC)."]}